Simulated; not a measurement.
{"formula": "SrAg5Ga2", "space_group": "Immm", "property": "electric field gradients and quadrupole couplings", "method": {"name": "r²SCAN", "program": "dft", "known_error": "In our tests on 74 crystals, 83 quadrupole couplings of various elements lay typically 10% from the measured ones, and within 25% four times in five, though small ones can be far off."}, "notes": ["The gradients are for atoms at rest. Vzz is the tensor's principal value of largest size. A coupling is the size of eQVzz/h, for the isotope's tabulated quadrupole moment Q (Stone, IAEA, INDC(NDS)-0833, 2021). A site's number counts its element's sites in the structure's order."], "caution": "Some of these results are doubtful; see the notes after them.", "structure": {"cell": {"a": 4.171, "b": 7.59, "c": 10.314}, "sites": [["Sr", "2a", 0, 0, 0], ["Ag", "2d", 0.5, 0, 0.5], ["Ag", "8l", 0, 0.1867, 0.3545], ["Ga", "4j", 0.5, 0, 0.245]], "relaxed_in": "r²SCAN", "starting_structure": "a calculated one from the Alexandria database"}, "values": {"sites": {"Sr": {"Vzz_1e21_V_per_m2": -3.33, "asymmetry": 0.51, "isotope": "87Sr", "quadrupole_coupling_size_MHz": 24.5, "highest_NQR_line_MHz": 4.0}, "Ag1": {"Vzz_1e21_V_per_m2": 5.97, "asymmetry": 0.97}, "Ag2": {"Vzz_1e21_V_per_m2": -5.77, "asymmetry": 0.01}, "Ga": {"Vzz_1e21_V_per_m2": 5.49, "asymmetry": 0.75, "Vzz_axis": "along a", "isotope": "69Ga", "quadrupole_coupling_size_MHz": 22.7, "highest_NQR_line_MHz": 12.4}}}, "ground_state": {"method": "r²SCAN", "program": "dft", "energy_above_hull_meV_per_atom": 71, "magnetic_order": "none"}, "notes_on_the_results": {"notes": ["By Löwdin's projections, Ga's p orbital along the axis of Vzz holds 0.80 electrons, and the two across it 0.95 each on average. These counts move charge from anions to cations, so they compare only between sites with like neighbours, and to about 0.03 electron. In our tests an imbalance of under 0.2 electron followed the gradient poorly.", "At Sr, Ag1 and Ag2, a coarser mesh of k-points may change the gradient by up to a quarter, or by 0.04 × 10²¹ V/m² where it is small.", "Where the asymmetry is near 1, Vzz's sign and axis say little."]}, "run_times": {"this_property": ["r²SCAN single point with electric field gradients, 2 runs (8 atoms): 14 s (1,215 k-points) and 22 s (2,400 k-points) on 16 vCPUs (AMD EPYC).", "r²SCAN single point (8 atoms, 540 k-points): 29 s on 4 vCPUs (AMD EPYC).", "Together these used 12 vCPU-minutes."]}}